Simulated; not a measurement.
{"formula": "SrLaTe2", "space_group": "R-3m", "property": "optical response and colour of a metal", "method": {"name": "r²SCAN+rVV10", "program": "dft", "known_error": "In our tests on 21 metals, its reflectance near 633 nm missed the measured one by 4 percentage points in the median, but by 19 to 28 in copper, TiN and AuAl₂, and in an earlier test by 38 in VN."}, "notes": ["The spectrum is that of independent particles, without local fields or spin–orbit coupling. The free electrons' damping isn't calculated, but taken as 0.1 eV. The transitions between bands are smeared by 0.1 eV, and their lifetimes, which would smooth peaks and dips, are left out.", "A reflectance is a flat surface's at normal incidence, and the colour is that of its mirror reflection in daylight. They and ε are means over polarisations. The film is free-standing and has that mean ε, and the sunlight is AM1.5G. The sphere is far smaller than the wavelength, and a value for a range is a mean over photon energy. The dip is the lowest clear local minimum from 390 to 750 nm, and its place is only rough.", "r²SCAN+rVV10 misplaces the f levels of La, so the transitions from or to them are unreliable.", "The lowest plasmon is taken as the first energy at which ε₁ rises through zero with an ε₂ under 2, or under 5 if that zero is sharp. The strongest peak of energy loss can lie far higher. Over 8 eV ε₁ often grazes zero, so the plasmon can be many eV wide, and another zero could have counted. Its energy hasn't been tested against measurement."], "caution": "The crystal's structure or ground state is in some doubt; see the notes after the results.", "values": {"unscreened_plasma_energy_of_free_electrons_eV": 3.56, "least_unscreened_plasma_energy_over_polarisations_eV": 3.13, "polarisation_of_plasmon_and_onset": "across c", "lowest_plasmon_eV": 10.2, "interband_onset_eV": null, "reflectance_percent": {"450 nm": 20, "550 nm": 12, "633 nm": 12, "650 nm": 12}, "permittivity_at_633_nm": {"ε1": 3.0, "ε2": 2.2}, "dip_in_reflectance": {"wavelength_nm": 590, "reflectance_percent": 11}, "interband_ε2": {"0.5 eV": 2.5, "0.75 eV": 5.5, "1 eV": 1.7, "1.25 eV": 1.4, "1.5 eV": 2.9, "2 eV": 1.9, "3 eV": 2.9, "5 eV": 7.5}, "colour_CIELAB": {"L*": 42, "a*": 5, "b*": -16, "C*": 17}, "sunlight_absorbed_by_an_opaque_piece_percent": 68, "daylight_through_a_10_nm_film_percent": 83, "width_of_hyperbolic_range_eV": 0.0, "absorption_of_a_small_sphere_in_water_um2_per_um3": {"400 to 700 nm": 6.3, "700 to 1350 nm": 23}, "mean_interband_ε2_from_800_to_2500_nm": 3.2}, "structure": {"cell": {"a": 4.593, "c": 22.996}, "sites": [["Sr", "3a", 0, 0, 0], ["La", "3b", 0, 0, 0.5], ["Te", "6c", 0, 0, 0.2489]], "relaxed_in": "r²SCAN+rVV10", "starting_structure": "a calculated one from the Alexandria database"}, "ground_state": {"method": "r²SCAN+rVV10", "program": "dft", "energy_above_hull_meV_per_atom": 41, "magnetic_order": "none"}, "notes_on_the_results": {"notes": ["The free electrons' plasma energy is 3.56 eV (3.8 across c and 3.1 along c). The plasmon is given for light polarised across c, where the crystal conducts best. That polarisation's ε₁ first rises through zero at 1.31 eV, but with an ε₂ of 2.4 that is too damped to count as a plasmon. With such a loss a zero counts only if its width is under a fifth of its energy, and this one's width is 0.27 eV, which depends on the assumed damping. The lowest zero that is sharp, or has little loss, is the plasmon at 10.20 eV. By axis, the lowest plasmons are: none under 8 eV (a zero at 1.31 eV is too damped) across c and 1.38 eV along c.", "Up to 8 eV, the mean ε₂ of the transitions between bands has local peaks of 8.1 at 0.7 eV, 2.9 at 1.5 eV, 8.2 at 4.6 eV and 9.8 at 6.0 eV. For light polarised across c, the ε₂ of the transitions between bands is already over 1 at 0.3 eV, the lowest energy that is looked at, so no onset is given. But it falls under 1 higher up. Counting only energies below 5 eV, it stays there longest from 2.16 eV, and that stretch ends at 2.77 eV. A clear window, in which it stays under 1 just above the plasmon, is looked for only where the plasmon lies under 5 eV.", "At 633 nm, by axis, ε is 1.9 + 1.7i across c and 5.1 + 3.1i along c. Depending on the polarisation, it reflects 9% across c and 20% along c, a contrast of 11 points.", "Between 0.5 and 5 eV, a small sphere of it in water absorbs with its most prominent peak at 1.15 eV, where its cross-section for each volume is 55 μm² per μm³ and ε is −3.2 + 2.0i for the polarisation that absorbs most. The sphere's plasmon needs ε₁ near −3.5 and a small ε₂.", "From 1.31 eV to 1.38 eV, ε₁ is negative for one polarisation and positive for another. But to count as hyperbolic it has to be larger in size than ε₂ in both, and no such range is 0.05 eV wide. Within that stretch it comes nearest at 1.35 eV, where ε is 0.67 + 2.8i across c and −0.47 + 1.4i along c.", "The remaining notes are on the crystal's structure and ground state.", "Another structure of this formula, one from Alexandria in space group P-3m1, lies 29 meV per atom below the crystal."]}, "run_times": {"this_property": ["r²SCAN+rVV10 single point with independent-particle optics (4 atoms, 500 k-points, 82 bands, k·p interpolation between the k-points): 81 s on 4 vCPUs (Intel Xeon)."]}}